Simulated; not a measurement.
{"formula": "Ba3As14", "space_group": "P2_1/c", "property": "band gap", "method": {"name": "HSE06, without phonons or spin–orbit coupling, but for the values that name the coupling", "program": "dft", "known_error": "In our tests on 150 semiconductors to which it gave 1 to 4 eV, HSE06 missed the measured gap by 0.3 eV on average, and was up to about 1 eV too narrow in ionic ones."}, "notes": ["HSE06's band edges were sought on its k-mesh, at points where the ground state's bands lie at or near their edges, and where its own levels pointed to a narrower gap. So a place that symmetry doesn't fix is usually taken from those bands, and is only rough.", "Coordinates of k are in the reciprocal axes of the conventional cell."], "structure": {"cell": {"a": 6.866, "b": 13.671, "c": 12.18, "beta": 124.09}, "sites": [["Ba", "2a", 0, 0, 0], ["Ba", "4e", 0.1816, 0.1565, 0.3742], ["As", "4e", 0.0409, 0.1437, 0.639], ["As", "4e", 0.2587, 0.2213, 0.1322], ["As", "4e", 0.2932, 0.5031, 0.1855], ["As", "4e", 0.3155, 0.079, 0.8724], ["As", "4e", 0.3438, 0.7183, 0.7202], ["As", "4e", 0.3539, 0.686, 0.5265], ["As", "4e", 0.3899, 0.5595, 0.8238]], "relaxed_in": "r²SCAN+rVV10", "starting_structure": "a measured one from the Crystallography Open Database"}, "values": {"band_gap_eV": 1.76, "gap_type": "indirect", "valence_top_at": "near k = (0.43, 0.15, −0.45)", "conduction_bottom_at": "near k = (0.46, 0.11, −0.14)", "least_direct_gap_eV": 1.81, "least_direct_gap_at": "near k = (0.44, 0.01, −0.2)", "band_gap_with_spin_orbit_eV": 1.76}, "ground_state": {"method": "r²SCAN+rVV10", "program": "dft", "energy_above_hull_meV_per_atom": 0, "band_gap_eV": 1.39, "magnetic_order": "none"}, "notes_on_the_results": {"notes": ["At their nearest, the two edges' k-points lie 0.22 Å⁻¹ apart.", "Spin–orbit coupling doesn't change the gap in r²SCAN on this structure, and so is taken not to change HSE06's."]}, "run_times": {"this_property": ["HSE06 single point with band energies (34 atoms, 6 k-points, bands at 11 k-points): 2.1 min on 32 vCPUs (AMD EPYC).", "r²SCAN single point (34 atoms, 12 k-points): 34 s on 4 vCPUs (AMD EPYC).", "r²SCAN single point (34 atoms, 54 k-points): 30 s on 16 vCPUs (AMD EPYC).", "r²SCAN single point with band energies, 3 runs (34 atoms, 12 k-points): from 56 s (bands at 49 k-points) to 66 s (bands at 55 k-points) on 16 vCPUs (AMD EPYC), summing to 3.1 min.", "r²SCAN+SOC single point with band energies (34 atoms, 12 k-points, with a search for the band edges over many further k-points): 78 s on 16 vCPUs (AMD EPYC).", "Together these used 2.5 vCPU-hours.", "Of these, the runs added for a study of the band edges with spin–orbit coupling (methods run: r²SCAN, r²SCAN+SOC) used 80 vCPU-minutes.", "A calculation may also rest on runs that weren't added for it."]}}